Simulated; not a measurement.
{"formula": "Y6Mg5Au", "space_group": "Cmmm", "property": "plasma frequency and Fermi velocity", "method": {"name": "r²SCAN", "program": "The DFT code and BoltzTraP2 26.3.1", "known_error": "In our tests on 28 metals, its plasma frequencies missed the measured ones by 13% in the median and were mostly too high, most of all in the magnets Fe and FeSn, at 1.7 and 2.6 times the measured."}, "notes": ["BoltzTraP2 interpolated the bands from 1881 irreducible k-points. The sums over the Fermi surface are at 300 K, without spin–orbit coupling. The plasma frequency is Drude's, unscreened. All electrons are taken to have one mean free path λ, which isn't calculated. Correlations that make electrons heavier are left out."], "values": {"plasma_frequency_eV": 2.74, "rms_fermi_velocity_1e5_m_per_s": 3.09, "resistivity_times_mean_free_path_1e-16_ohm_m2": 21.7, "lowest_plasma_frequency_eV": 2.37, "highest_plasma_frequency_eV": 2.93, "resistivity_times_mean_free_path_along_best_axis_1e-16_ohm_m2": 19.0, "resistivity_times_mean_free_path_along_worst_axis_1e-16_ohm_m2": 30.1}, "structure": {"cell": {"a": 5.342, "b": 16.042, "c": 7.481}, "sites": [["Y", "4k", 0, 0, 0.2636], ["Y", "8n", 0, 0.3405, 0.2569], ["Mg", "2b", 0.5, 0, 0], ["Mg", "4i", 0, 0.1699, 0], ["Mg", "4j", 0, 0.1762, 0.5], ["Au", "2c", 0.5, 0, 0.5]], "relaxed_in": "r²SCAN", "starting_structure": "a calculated one from the Alexandria database"}, "ground_state": {"method": "r²SCAN", "program": "dft", "energy_above_hull_meV_per_atom": 34, "magnetic_order": "none"}, "notes_on_the_results": {"notes": ["The plasma frequency is 2.93 eV along a, 2.87 along b and 2.37 along c, with a root mean square of 2.74. On their own k-mesh, these sums have 0.80 states per eV and atom at the Fermi level.", "The resistivity times λ is 19.0 × 10⁻¹⁶ Ω m² along a, 19.1 along b and 30.1 along c, with a harmonic mean of 21.7."]}, "run_times": {"this_property": ["r²SCAN single point with band energies, 10 runs (12 atoms, 144 k-points): from 13 s (bands at 50 k-points) to 36 s (bands at 940 k-points) on 16 vCPUs (AMD EPYC), summing to 3.9 min.", "BoltzTraP2, band interpolation and Boltzmann transport, 5 runs (12 atoms, 8 bands): from 3 s (285 irreducible k-points) to 22 s (1,881 irreducible k-points) on 4 vCPUs (AMD EPYC), summing to 39 s.", "Together these used 66 vCPU-minutes."]}}